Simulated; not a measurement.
{"material": "amorphous In₇₁Ga₂₃Sn₆ oxide", "nominal_atomic_percent": {"Ga": 9.09, "In": 28.06, "O": 60.47, "Sn": 2.37}, "how_its_cells_were_made": "The learned potential PET-MAD-S 1.6 cooled 6 melts of about 100 atoms (starting temperature 3200 to 3600 K) at 70 to 240 K/ps, with its pressure corrected to DFT's, to 45% of their starting temperature, and then to 300 K in a few ps. VASP, in r²SCAN+rVV10 without spin, then relaxed each glass's atoms and volume at 0 K. Springs kept the hot anions from pairing. So fast a quench leaves more disorder than a real glass has, and the composition may really crystallise or unmix.", "cell": "Number 3 of 6. One cell's values scatter about the glass's.", "atoms_in_the_cell": {"Ga": 9, "In": 29, "O": 61, "Sn": 2}, "structure": {"method": "A learned potential's quench, last relaxed in r²SCAN+rVV10 by our DFT code.", "cubic_cell_side_angstrom": 10.969, "positions_angstrom": {"Ga": [[9.27, 10.88, 2.37], [0.88, 7.18, 9.0], [4.47, 7.09, 2.13], [6.51, 0.78, 1.02], [9.98, 4.97, 10.75], [3.1, 8.18, 4.84], [5.93, 8.61, 6.06], [9.67, 8.57, 7.02], [1.31, 3.31, 0.69]], "In": [[1.92, 4.34, 8.76], [1.65, 6.6, 1.25], [0.05, 8.92, 3.87], [2.13, 0.21, 5.85], [4.87, 1.73, 6.52], [8.0, 10.92, 5.23], [10.94, 1.98, 8.03], [7.09, 6.79, 8.42], [4.3, 5.48, 6.34], [1.53, 0.89, 2.37], [9.45, 2.04, 10.81], [7.66, 0.15, 8.42], [6.16, 9.01, 10.75], [7.79, 5.93, 5.31], [9.63, 8.1, 10.87], [2.65, 9.59, 0.29], [4.44, 3.66, 1.32], [6.44, 3.39, 9.7], [2.75, 3.09, 4.3], [4.77, 10.63, 3.32], [10.42, 2.87, 4.53], [9.91, 5.7, 2.92], [7.44, 2.81, 3.34], [0.74, 10.27, 8.95], [7.39, 8.56, 2.77], [3.46, 1.51, 9.48], [7.21, 5.49, 1.23], [4.05, 6.25, 10.01], [7.9, 3.16, 7.0]], "O": [[7.28, 3.92, 5.2], [2.26, 8.65, 8.79], [1.97, 6.03, 10.1], [0.62, 7.0, 3.18], [4.24, 3.57, 5.58], [4.32, 8.29, 3.49], [1.19, 1.57, 4.39], [0.19, 1.99, 1.2], [5.44, 2.12, 0.22], [1.0, 5.89, 7.57], [3.52, 7.72, 0.64], [0.07, 10.42, 2.43], [9.84, 5.51, 5.08], [6.04, 9.98, 1.7], [5.54, 5.0, 10.8], [2.68, 2.81, 2.24], [9.15, 6.29, 1.05], [2.85, 3.35, 10.61], [10.52, 8.6, 8.67], [10.24, 6.38, 9.66], [0.54, 0.13, 7.07], [3.54, 0.21, 7.56], [5.2, 7.67, 9.05], [5.9, 6.73, 5.99], [7.04, 10.87, 10.33], [3.47, 5.55, 2.05], [8.99, 9.56, 3.9], [4.39, 10.11, 10.09], [8.23, 7.44, 6.8], [5.05, 2.37, 8.46], [2.7, 6.46, 5.29], [10.96, 8.02, 5.81], [7.91, 6.64, 3.38], [2.0, 2.47, 7.95], [6.92, 1.27, 6.49], [6.04, 1.32, 2.89], [0.8, 8.34, 0.27], [4.07, 8.71, 6.31], [8.33, 1.23, 1.41], [1.94, 9.54, 4.56], [6.16, 4.2, 2.43], [9.32, 3.73, 2.98], [8.36, 3.98, 10.97], [1.11, 4.26, 4.76], [1.91, 0.36, 10.32], [6.13, 9.64, 7.61], [8.04, 2.21, 8.9], [10.05, 0.59, 9.39], [7.03, 4.78, 8.11], [6.15, 7.34, 1.39], [9.88, 2.86, 6.54], [3.86, 0.93, 4.83], [6.4, 9.62, 4.58], [7.76, 7.93, 9.96], [8.73, 9.34, 1.31], [3.14, 10.67, 2.0], [10.97, 3.5, 9.85], [3.81, 5.16, 8.25], [0.41, 4.88, 1.19], [8.96, 1.28, 3.99], [8.85, 10.21, 6.96]], "Sn": [[4.14, 9.35, 8.25], [0.71, 6.06, 5.61]]}}, "density": {"method": "The volume that VASP's r²SCAN+rVV10 gave after the learned potential's quench.", "known_error": "It was 4% from the measured density (root mean square) in 45 oxide glasses and dense films.", "g_per_cm3": 6.5}, "thermal_conductivity": {"method": "Calculated by the harmonic theory of Allen and Feldman, in r²SCAN+rVV10 without spin, by our plane-wave PAW DFT code. That relaxed the cell's atoms again at its volume, to 0.003 eV/Å, and found its force constants by perturbation theory, at 500 eV and Γ. They were interpolated to 4×4×4 wavevectors, with the long-ranged forces of the Born charges. A mode's diffusivity sums its couplings to the others by the heat flux, and we gave that sum's delta function a Gaussian's standard deviation of 0.97 meV, which is four spacings of the lower half of the modes. The modes have Bose–Einstein statistics, and the structure is frozen at every temperature. Anharmonicity, the long free paths of sound waves, any electrons' heat and a film's interfaces are left out.", "known_error": "It usually reads low, and it failed its check on films. For about 55 bulk oxide glasses at room temperature, it gave a median 0.8 of the measured value, and 0.65 to 1.1 for eight in ten. About a quarter of those were measured as diffusivities, which we multiplied by our own heat capacities. For 19 oxide and nitride films the median was 0.8 too, but that range was 0.5 to 1.6, and it predicted the changes between one laboratory's films no better than assuming none. In–Zn and In–Ga–Zn oxides read 0.45 to 0.75, and no oxide of Hf or Zr could be checked. Other temperatures are nearly unchecked, and the cold values can be much lower still, as Si₃N₄'s was at 100 K.", "at_300_k_w_per_m_k": 0.779, "along_x_y_and_z_at_300_k_w_per_m_k": [0.807, 0.808, 0.722], "by_temperature_w_per_m_k": {"100 K": 0.448, "150 K": 0.582, "200 K": 0.673, "250 K": 0.736, "300 K": 0.779, "400 K": 0.831, "500 K": 0.859, "600 K": 0.876}}, "dielectric_response": {"method": "Perturbation theory in r²SCAN+rVV10 by our DFT code, on a shifted 2×2×2 mesh, with the ions' part from the harmonic modes at Γ. One soft mode can dominate that part in a cell.", "known_error": "These weren't themselves checked against measurements. In 356 oxide cells both constants were a median 2% above those of a method in VASP, whose static constant erred by about 25% against measured oxides. That one was 1.6 to 1.8 times too high for five of nine films with much La or Zr, and only 0.4 to 0.6 of the four highest measured constants, those of Nb₂O₅, SrTa₂O₆, LaLuO₃ and a bismuth borate.", "electronic_dielectric_constant": 4.31, "static_dielectric_constant": 17.0, "mean_born_charges_e": {"Ga": 2.98, "In": 3.25, "O": -2.12, "Sn": 4.0}}, "notes_on_the_results": {"remarks": ["1 of the 6 melts showed Bragg peaks at first, and ended amorphous only when cooled again, faster."]}, "run_times": ["r²SCAN+rVV10 relaxation, perturbation theory with a field and Allen–Feldman sums in our DFT code (101 atoms): 933 s on 16 vCPUs (AMD EPYC)."]}